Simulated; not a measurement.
{"formula": "Al5Se8", "space_group": "F-43m", "property": "plasma frequency and Fermi velocity", "method": {"name": "r²SCAN", "program": "The DFT code and BoltzTraP2 26.3.1", "known_error": "In our tests on 28 metals, its plasma frequencies missed the measured ones by 13% in the median and were mostly too high, most of all in the magnets Fe and FeSn, at 1.7 and 2.6 times the measured."}, "notes": ["BoltzTraP2 interpolated the bands from 455 irreducible k-points. The sums over the Fermi surface are at 300 K, without spin–orbit coupling. The plasma frequency is Drude's, unscreened. All electrons are taken to have one mean free path λ, which isn't calculated. Correlations that make electrons heavier are left out."], "structure": {"cell": {"a": 10.444}, "sites": [["Al", "4a", 0, 0, 0], ["Al", "16e", 0.3847, 0.3847, 0.3847], ["Se", "16e", 0.1337, 0.1337, 0.1337], ["Se", "16e", 0.623, 0.623, 0.623]], "relaxed_in": "r²SCAN", "starting_structure": "a calculated one from the Materials Project"}, "values": {"plasma_frequency_eV": 1.99, "rms_fermi_velocity_1e5_m_per_s": 2.27, "resistivity_times_mean_free_path_1e-16_ohm_m2": 30.1}, "ground_state": {"method": "r²SCAN", "program": "dft", "energy_above_hull_meV_per_atom": 84, "magnetic_order": "none"}, "notes_on_the_results": {"notes": ["On their own k-mesh, these sums have 0.64 states per eV and atom at the Fermi level."]}, "run_times": {"this_property": ["r²SCAN single point with band energies, 2 runs (13 atoms, 6×6×6 k-mesh): 28 s (bands at 20 k-points) and 35 s (bands at 35 k-points) on 4 vCPUs (Intel Xeon).", "r²SCAN single point with band energies, 7 runs (13 atoms, 6×6×6 k-mesh): from 9 s (bands at 73 k-points) to 40 s (bands at 320 k-points) on 16 vCPUs (Intel Xeon), summing to 3.7 min.", "BoltzTraP2, band interpolation and Boltzmann transport, 5 runs (13 atoms, 6 bands): from 2 s (20 irreducible k-points) to 5 s (455 irreducible k-points) on 4 vCPUs (AMD EPYC), summing to 15 s.", "Together these used 65 vCPU-minutes."]}}